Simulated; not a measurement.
{"formula": "Cu3TiS4", "space_group": "I-42m", "property": "relaxed structure and formation energy", "method": {"name": "r²SCAN", "program": "dft", "known_error": "On compounds other than oxides and halides in our tests, it missed measured formation enthalpies by 0.06 eV per atom and volumes by 1.6% on average. Its competing phases and elements may have used any of our builds. Put on one zero, their energies agreed within 0.13 meV per atom in nine of ten, but about one magnetic run in fifty ended in another state."}, "notes": ["A learned potential took the relaxation's first steps, and DFT finished it. No distortion of lower symmetry was looked for, except any that an order of spins or orbitals brings, so the crystal may be unstable against one.", "The hull is built from a list of measured and predicted phases of these elements, in the same method. Most of those were relaxed by a learned potential and then loosely by DFT, which in a few left the potential's cell as it was.", "In our tests the cohesive energies of 22 transition metals missed by 0.4 eV per atom on average, and a compound carries its elements' errors in proportion.", "The states at the Fermi level are averaged over about 0.1 eV.", "A label such as Cu1 counts that element's sites, in the structure's order.", "The formation energy is relative to fcc Cu, ω-Ti (lower in r²SCAN than its usual form) and orthorhombic S₈."], "caution": "Some of these results are doubtful; see the notes after them.", "values": {"formation_energy_eV_per_atom": -0.738, "energy_above_hull_meV_per_atom": 30, "cohesive_energy_eV_per_atom": 4.26, "band_gap_eV": 0.0, "states_at_fermi_level_per_eV_per_atom": 0.75, "unenhanced_sommerfeld_coefficient_mJ_per_K2_per_mol_of_atoms": 1.77, "density_g_per_cm3": 4.14, "volume_Å3_per_atom": 18.4, "magnetic_order": "ferromagnetic", "kind_of_order_is_decided_in_this_method": true, "net_moment_μB_per_formula_unit": 0.89, "dimensions_of_bonding": 3, "is_polar": false, "nearest_neighbours_Å": {"Cu–S": 2.28, "Ti–S": 2.29}, "neighbours": {"Cu1": "4 S at 2.29 Å [CuS₄ tetrahedron]", "Cu2": "4 S at 2.28 Å [CuS₄ tetrahedron]", "Ti": "4 S at 2.29 Å [TiS₄ tetrahedron]", "S": "3 Cu (2 at 2.28 and 1 at 2.29 Å) and 1 Ti at 2.29 Å"}, "shortest_distances_of_other_pairs_Å": {"Cu–Cu": 3.73, "Cu–Ti": 3.73}, "lowest_mixture_of_other_formulas": [{"formula": "Cu4TiS4", "space_group": "I-42m", "share_of_atoms": 0.375, "formation_energy_eV_per_atom": -0.729, "structure_is_from": "the Materials Project"}, {"formula": "CuS", "space_group": "R-3m", "share_of_atoms": 0.333, "formation_energy_eV_per_atom": -0.293, "structure_is_from": "our own calculations"}, {"formula": "CuTi2S4", "space_group": "Fd-3m", "share_of_atoms": 0.292, "formation_energy_eV_per_atom": -1.359, "structure_is_from": "the Materials Project"}], "energy_above_that_mixture_meV_per_atom": 30}, "structure": {"cell": {"a": 5.278, "c": 10.569}, "sites": [["Cu", "2a", 0, 0, 0], ["Cu", "4d", 0, 0.5, 0.25], ["Ti", "2b", 0, 0, 0.5], ["S", "8i", 0.2503, 0.2503, 0.3747]], "relaxed_in": "r²SCAN", "before_relaxation": {"source": "a calculated one from the Alexandria database", "space_group": "I-42m", "cell": {"a": 5.302, "c": 10.682}, "sites": [["Cu", "2a", 0, 0, 0], ["Cu", "4d", 0, 0.5, 0.25], ["Ti", "2b", 0, 0, 0.5], ["S", "8i", 0.2498, 0.2498, 0.3749]]}}, "notes_on_the_results": {"notes": ["Through its 4 S, each Cu shares corners with 8 Cu (Cu–S–Cu 110°) and 4 Ti. Through its 4 S, Ti shares corners with 12 Cu.", "Another structure of this formula, one from Alexandria in space group P-43m, lies 9 meV per atom below the crystal. That structure has a formation energy of −0.747 eV per atom and 20.2 Å³ per atom, and is listed with 8 atoms in its primitive cell. On its own mesh of k-points, that structure's gap is zero in r²SCAN (a full calculation may find another magnetic order, and a gap that differs by about 1 eV).", "The CuS in the mixture lies 8 meV per atom below a measured form, which is in space group P6_3/mmc (COD 9009723).", "DFT often gives a metal weak moments that the real one lacks, so this one's may not be real."]}, "run_times": {"relaxation_and_ground_state": ["The learned potential PET-MAD, first guess at the structure, which DFT may not use (8 atoms): 18 s on 4 vCPUs (Intel Xeon).", "r²SCAN single point, 8 runs (8 atoms): from 9 s (245 k-points, light settings) to 28 s (600 k-points, spin-polarised) on 4 vCPUs (Intel Xeon), summing to 2.4 min.", "r²SCAN single point, 6 runs (16 atoms, 128 k-points, spin-polarised, light settings): 30 to 51 s each on 16 vCPUs (Intel Xeon), summing to 4.1 min.", "r²SCAN relaxation (8 atoms, 245 k-points, spin-polarised, 5 steps): 11 s on 16 vCPUs (Intel Xeon).", "r²SCAN single point with band energies (8 atoms, 600 k-points, bands at 153 k-points, spin-polarised): 56 s on 16 vCPUs (Intel Xeon).", "r²SCAN single point with band energies (8 atoms, 600 k-points, bands at 7 k-points, spin-polarised): 41 s on 4 vCPUs (Intel Xeon).", "Together these used 97 vCPU-minutes."]}}